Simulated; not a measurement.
{"formula": "K2PbSnSb2", "space_group": "P3m1", "property": "band gap", "method": {"name": "HSE06, without phonons or spin–orbit coupling, but for the values that name the coupling", "program": "dft", "known_error": "In our tests on 27 semiconductors to which it gave under 1 eV, HSE06 missed the measured gap by 0.2 eV on average."}, "notes": ["HSE06's band edges were sought on its k-mesh, at points where the ground state's bands lie at or near their edges, and where its own levels pointed to a narrower gap. So a place that symmetry doesn't fix is usually taken from those bands, and is only rough.", "The change that spin–orbit coupling makes to the gap is from HSE06 made self-consistent with it.", "In our tests on 16 gaps under 4 eV, HSE06 with the coupling was 0.2 eV narrower than measured on average, and it can be 1 eV narrower in an ionic crystal.", "Coordinates of k are in the reciprocal axes of the conventional cell."], "caution": "Some of these results are doubtful; see the notes after them.", "values": {"band_gap_eV": 0.14, "gap_type": "indirect", "valence_top_at": "near k = (0.33, 0.33, 0.33)", "conduction_bottom_at": "near k = (0.13, 0.13, 0)", "least_direct_gap_eV": 0.79, "least_direct_gap_at": "near k = (0.3, 0.32, 0.5)", "band_gap_with_spin_orbit_eV": 0.0}, "structure": {"cell": {"a": 5.586, "c": 7.232}, "sites": [["K", "1a", 0, 0, 0], ["K", "1a", 0, 0, 0.4946], ["Pb", "1b", "1/3", "2/3", 0.7117], ["Sn", "1c", "2/3", "1/3", 0.2102], ["Sb", "1b", "1/3", "2/3", 0.2707], ["Sb", "1c", "2/3", "1/3", 0.7869]], "relaxed_in": "r²SCAN+rVV10", "starting_structure": "a calculated one from the Open Quantum Materials Database"}, "ground_state": {"method": "r²SCAN+rVV10", "program": "dft", "energy_above_hull_meV_per_atom": 93, "band_gap_eV": 0.07, "band_gap_with_spin_orbit_eV": 0.0, "magnetic_order": "none"}, "notes_on_the_results": {"notes": ["With the coupling, any gap is under 0.05 eV.", "The remaining notes are on the crystal's structure and ground state.", "Spin–orbit coupling takes the ground state's density of states at the Fermi level from 0.00 to 0.13 per eV per atom."]}, "run_times": {"this_property": ["HSE06 single point with band energies, 4 runs (6 atoms, 100 k-points): from 25 s (bands at 8 k-points) to 1.7 min (bands at 21 k-points) on 16 vCPUs, summing to 4.0 min.", "HSE06+SOC single point with band energies (6 atoms, 100 k-points, bands at 3 k-points): 3.3 min on 16 vCPUs (AMD EPYC).", "Together these used 1.9 vCPU-hours."]}}